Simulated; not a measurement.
{"material": "amorphous Zn₈₀Hf₂₀ oxide", "family": "amorphous oxide semiconductors", "design": {"base": "Zn", "second": "Hf", "second_percent": 20, "third": null, "third_percent": 0, "fourth": null, "fourth_percent": 0}, "nominal_atomic_percent": {"Hf": 9.09, "O": 54.55, "Zn": 36.36}, "method": "One cell of this glass, which learned potentials quenched from the melt and DFT then relaxed. One cell's values scatter about the glass's. Springs kept the hot anions from pairing. So fast a quench leaves more disorder than a real glass has, and the composition may really crystallise or unmix. VASP then calculated the cells in r²SCAN+rVV10 at one k-point, without spin. A cell counts as relaxed if no force is over 0.15 eV/Å. A learned potential proposes how the ions follow a strain or a field, and directions in which it slides are pinned. That can leave one cell's modulus a fifth too high. The moduli are Voigt's averages, an upper bound. Neighbours are counted within 1.32 times the cation's usual distance to its three nearest anions, and their means are over the cations. The mean bond length averages each kind of bond's median. The formation energy is from the elements' crystals and molecules, whose runs had their own cutoff and k-meshes, with no correction. The electrons' responses are plain r²SCAN's. ε∞ is from our DFT code, by perturbation theory on a 3×3×3 mesh, with the cells as VASP had relaxed them. The ions' part of κ is VASP's, with Born charges from a finite field at one k-point. The spectrum is VASP's, of independent electrons on a 3×3×3 mesh, with the empty bands raised by HSE06's shift. Tauc's line is fitted where α is 30,000 to 200,000 per cm, and no gap is given where it ends well below the cells' lowest transitions. The index is at 633 nm, from our DFT code's ε∞, with that spectrum's dispersion.", "check_against_measurements": {"summary": "Against measurements on dense films and bulk glasses of oxides and oxynitrides, this method's mean error, and its root-mean-square error in a change, were: density 1% low and 5% (45 cases); Young's modulus 18% low and 21% (29 cases); index 1% high and 3% (34 cases); dielectric constant κ 3% low and 37% (76 cases); Tauc gap 13% low and 23% (31 cases, and 1 with no value). Over amorphous materials of all sorts, they were 1% high and 2% for 50 bond lengths, and 1% high and 13% for 53 coordination numbers. No formation energy or thermal conductivity was compared. Those cases had ε∞ from VASP's finite field at one k-point, so the index and κ with our DFT code's ε∞ haven't been compared with measurements.", "properties": {"density": {"bar": "met", "least_change_taken_as_resolved": "12%"}, "Young's modulus": {"bar": "missed, with an error in a change of 21% (23% among films), against a bar of 11% and 64% for predicting no change", "least_change_taken_as_resolved": "26%"}, "refractive index": {"bar": "missed, with an error in a change of 4.1% among films, against a bar of 3.5% and 19% for predicting no change", "least_change_taken_as_resolved": "7%"}, "dielectric constant κ": {"bar": "missed, with an error in a change of 37% (45% among films), against a bar of 15% and 90% for predicting no change", "least_change_taken_as_resolved": "57%"}, "mean bond length": {"bar": "missed, with an error in a change of 2.7% among films, against a bar of 2% and 22% for predicting no change", "least_change_taken_as_resolved": "4%"}, "mean coordination number": {"bar": "missed, with an error in a change of 13% (15% among films), against a bar of 10% and 69% for predicting no change", "least_change_taken_as_resolved": "17%"}}}, "atoms_in_the_cell": {"Hf": 9, "O": 54, "Zn": 36}, "density_g_per_cm3": 6.629, "youngs_modulus_gpa": 102.472, "mean_coordination": 4.556, "mean_bond_length_angstrom": 2.003, "formation_energy_ev_per_atom": -2.103, "static_dielectric_constant": 15.12, "refractive_index": 2.069, "bulk_modulus_gpa": 109.863, "shear_modulus_gpa": 38.106, "electronic_dielectric_constant": 4.124, "hse06_gap_between_levels_at_gamma_ev": 3.232, "failures": [], "structure_from_the_learned_potential": {"cubic_cell_side_angstrom": 10.696, "positions_angstrom": {"Hf": [[1.14, 8.594, 0.345], [5.197, 8.878, 5.748], [7.374, 7.718, 2.647], [8.038, 10.597, 4.273], [10.559, 2.194, 4.326], [1.818, 6.07, 9.264], [2.167, 6.713, 5.456], [6.042, 10.312, 8.628], [7.544, 2.896, 9.63]], "O": [[2.96, 6.691, 3.463], [3.955, 9.776, 4.273], [4.903, 4.107, 3.445], [3.57, 7.805, 6.454], [3.713, 5.655, 8.904], [3.224, 3.629, 0.796], [1.397, 8.458, 4.78], [6.047, 5.785, 6.76], [5.779, 3.712, 10.147], [0.246, 6.018, 4.716], [4.17, 1.162, 1.782], [6.337, 1.034, 4.26], [0.572, 8.257, 2.241], [0.002, 5.114, 1.835], [0.334, 3.369, 5.932], [6.956, 6.535, 9.377], [8.952, 8.755, 3.914], [0.882, 2.031, 0.459], [1.495, 2.754, 3.189], [6.947, 1.44, 8.31], [6.766, 2.453, 1.919], [2.061, 10.556, 7.05], [8.481, 7.401, 1.089], [8.021, 9.482, 8.857], [8.014, 6.078, 3.662], [9.563, 0.658, 2.911], [7.165, 9.537, 5.772], [6.893, 9.815, 2.59], [0.799, 4.409, 9.633], [1.908, 6.627, 0.48], [1.825, 8.212, 9.071], [3.976, 10.31, 9.163], [5.914, 6.612, 1.686], [10.05, 9.067, 6.742], [5.754, 8.475, 7.745], [8.556, 1.524, 0.097], [8.414, 3.777, 8.063], [10.483, 9.997, 10.669], [8.802, 6.585, 6.618], [0.739, 0.406, 4.718], [4.938, 0.08, 6.82], [5.829, 7.538, 4.336], [10.296, 1.342, 8.209], [9.023, 3.33, 3.518], [6.456, 3.209, 5.76], [3.109, 4.812, 5.594], [8.975, 1.261, 5.507], [3.371, 2.045, 5.411], [8.323, 4.425, 0.221], [6.051, 10.443, 10.628], [10.251, 7.189, 9.748], [2.734, 2.759, 8.369], [1.093, 6.287, 7.263], [2.746, 9.423, 1.266]], "Zn": [[0.137, 0.183, 6.741], [4.163, 10.351, 0.416], [10.105, 7.784, 5.162], [9.671, 5.189, 3.492], [5.006, 4.527, 5.783], [3.135, 3.412, 3.965], [10.237, 0.84, 1.114], [1.342, 6.411, 2.384], [9.662, 5.871, 0.358], [7.692, 5.528, 7.91], [0.785, 2.494, 9.166], [5.097, 0.125, 3.087], [7.127, 0.595, 1.234], [2.999, 9.075, 7.876], [3.864, 3.82, 9.635], [0.092, 9.64, 3.499], [8.023, 2.345, 6.759], [8.578, 3.207, 1.669], [5.21, 6.701, 8.322], [5.263, 1.654, 5.806], [4.734, 6.043, 3.05], [2.609, 0.196, 5.208], [8.265, 7.934, 9.98], [10.335, 5.126, 6.47], [4.962, 3.088, 1.528], [7.192, 6.328, 5.329], [6.764, 3.011, 3.821], [3.311, 1.006, 7.97], [2.211, 3.296, 6.552], [9.356, 0.133, 9.304], [6.556, 5.508, 0.278], [0.084, 7.957, 8.051], [2.403, 1.826, 1.612], [2.689, 8.691, 3.123], [8.176, 8.568, 7.095], [1.272, 4.004, 0.868]]}}, "structure_relaxed_by_dft": {"cubic_cell_side_angstrom": 10.652, "positions_angstrom": {"Hf": [[1.113, 8.557, 0.347], [5.159, 8.825, 5.727], [7.335, 7.689, 2.614], [8.018, 10.545, 4.262], [10.529, 2.194, 4.261], [1.799, 6.041, 9.237], [2.14, 6.663, 5.443], [6.011, 10.283, 8.59], [7.561, 2.916, 9.559]], "O": [[2.944, 6.646, 3.461], [3.944, 9.734, 4.268], [4.925, 4.107, 3.475], [3.534, 7.772, 6.435], [3.693, 5.624, 8.867], [3.233, 3.607, 0.809], [1.381, 8.412, 4.753], [5.993, 5.785, 6.721], [5.781, 3.696, 10.068], [0.238, 5.966, 4.714], [4.181, 1.148, 1.793], [6.35, 1.048, 4.257], [0.517, 8.172, 2.213], [10.647, 5.061, 1.835], [0.327, 3.322, 5.899], [6.94, 6.524, 9.336], [8.906, 8.697, 3.89], [0.899, 1.977, 0.446], [1.5, 2.786, 3.136], [6.938, 1.442, 8.267], [6.746, 2.452, 1.914], [1.995, 10.557, 7.024], [8.475, 7.345, 1.087], [7.972, 9.445, 8.813], [7.931, 6.01, 3.607], [9.476, 0.693, 2.883], [7.12, 9.492, 5.753], [6.865, 9.772, 2.583], [0.746, 4.4, 9.649], [1.915, 6.604, 0.493], [1.835, 8.176, 9.047], [3.946, 10.307, 9.133], [5.856, 6.624, 1.638], [9.987, 9.044, 6.708], [5.723, 8.446, 7.724], [8.528, 1.533, 0.087], [8.468, 3.806, 8.004], [10.396, 9.937, 10.6], [8.754, 6.551, 6.563], [0.772, 0.408, 4.586], [4.889, 0.07, 6.788], [5.793, 7.508, 4.295], [10.185, 1.398, 8.15], [8.951, 3.314, 3.539], [6.483, 3.2, 5.79], [3.085, 4.792, 5.567], [9.018, 1.195, 5.513], [3.387, 2.059, 5.391], [8.301, 4.403, 0.215], [6.033, 10.35, 10.593], [10.241, 7.168, 9.7], [2.693, 2.776, 8.35], [1.066, 6.25, 7.244], [2.692, 9.429, 1.305]], "Zn": [[0.076, 0.227, 6.661], [4.144, 10.29, 0.424], [10.029, 7.718, 5.163], [9.619, 5.182, 3.477], [4.995, 4.494, 5.748], [3.129, 3.432, 3.943], [10.183, 0.815, 1.102], [1.34, 6.355, 2.381], [9.656, 5.812, 0.315], [7.629, 5.508, 7.868], [0.741, 2.503, 9.127], [5.104, 0.116, 3.094], [7.102, 0.6, 1.221], [2.967, 9.071, 7.837], [3.869, 3.798, 9.599], [0.111, 9.553, 3.479], [8.071, 2.322, 6.744], [8.551, 3.186, 1.668], [5.173, 6.688, 8.313], [5.287, 1.653, 5.812], [4.737, 6.038, 3.059], [2.607, 0.214, 5.19], [8.248, 7.928, 9.957], [10.259, 5.062, 6.478], [4.956, 3.07, 1.536], [7.149, 6.297, 5.287], [6.781, 3.027, 3.831], [3.272, 1.032, 7.937], [2.194, 3.282, 6.525], [9.307, 0.136, 9.235], [6.524, 5.491, 0.274], [0.109, 7.956, 8.001], [2.411, 1.758, 1.603], [2.703, 8.643, 3.122], [8.119, 8.508, 7.08], [1.275, 3.94, 0.913]]}}, "run_times": ["r²SCAN response to a field in our DFT code, 4 runs (99 atoms): 33 to 48 s each on one H100."]}